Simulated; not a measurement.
{"defect": "a vacancy of O", "passivant": "H", "place": "3.1 Å into the amorphous InGaZnO₄ from interface 2, amorphous InGaZnO₄ over amorphous SiO₂", "stack": "amorphous SiO₂ on amorphous InGaZnO₄", "series": ["the passivants of one O vacancy (at O204, a vacancy of O) in a stack of amorphous SiO₂ on amorphous InGaZnO₄, by the passivant", "H at the O vacancy of amorphous InGaZnO₄ in a stack of amorphous SiO₂ on amorphous InGaZnO₄, by its depth at interface 2, amorphous InGaZnO₄ over amorphous SiO₂"], "model": "The clean cell has 245 atoms and is 11.0 × 11.0 Å in the plane. It repeats 14 Å of amorphous InGaZnO₄ and 12 Å of amorphous SiO₂, with no vacuum. The periodic stack has 14 Å of amorphous InGaZnO₄ and 12 Å of amorphous SiO₂, with two abrupt interfaces and no hydrogen. Both glasses were melted and quenched together, with walls to keep their cations from mixing, on the learned potential NEP89, and then annealed on the learned potential PET-MAD, while a restraint kept the layers from polarising along the normal. This one was chosen from 8 that r²SCAN relaxed, by their energies, gaps, built-in fields and odd coordinations. r²SCAN aged it by keeping whichever of 644 local disturbances lowered it, and relaxed its atoms and its period at a fixed area. The disorder of so small a cell leaves a built-in field of about 0.6 V/nm in the amorphous SiO₂, in r²SCAN. It is one model of many possible local structures.", "method": "Plane-wave PAW DFT in our DFT code, with waves that fade out about a cutoff of 510 eV and end at 561, the one k-point (¼, ¼, ¼) and 0.01 eV of Gaussian smearing. The meta-GGA r²SCAN and the screened hybrid HSE06 each relaxed all the atoms, at a fixed lattice. The learned potential PET-MAD, which knows no charge, relaxed 50 starts of the bare defect and 46 with the passivant, and proposed their forms. Rough neutral single points, and then the relaxed states' orbitals, suggested which charges could be stable with the Fermi level between about -0.2 and 2.9 eV on HSE06's scale below. No charge past ±4 was tried, nor past ±2 in a cell that differs from the clean one only by an O atom or an added H. r²SCAN relaxed the likeliest forms, and any that were built by rule, with the charge +2, +1 or 0 when bare and +3, +2, +1 or 0 with the passivant. In each charge that the bare defect or the passivated one held, it also relaxed any new form among the lowest two that another learned potential found from those forms and 32 or more distortions. For the bare and the passivated defect that search had two rounds, whose starts and forms are counted together, repeats included. The second had more and other distortions, and handed up to twice as many forms to r²SCAN. In the end, in the model of the images, one Gaussian and its dipole were replaced, unless that gave a lower energy, by three Gaussian charges of either sign, at the defect's centre and 4 Å above and below it, which add up to its own and are fitted to the far atoms' potential. The forms were then ranked again. HSE06 relaxed the lowest of them, and further starts. Each charge's lowest state was then solved again with a free spin and a search for lower electronic states. A charge counts only if it stays at the defect, and its periodic images are removed by this study's own solution of Komsa and Pasquarello's model for layered dielectrics. The single points are only of the charges that HSE06 holds. So small a cell can't show a shallow level. A layer's band edges are calculated apart, in the same functional on a k-mesh, and lined up by the potential at its inner atoms. They are the bulk material's, and lack a thin layer's confinement, though a monolayer's are those of the lone sheet. A crystal's have r²SCAN's shift from spin–orbit coupling, which nothing else has, and a glass's lie in the tails of its bands. No energy has vibrations or temperature.", "known_errors": "Against 10 measured activation energies of H₂'s reaction with dangling bonds and of the H's loss, with zero-point terms, HSE06 was 0.35 eV off on average (16% of their size). That missed our marks, but beat predicting no change between like cases. The others' mean misses were: HISS 0.36 eV (17%), r²SCAN 0.39 eV (18%). At the Si and Ge of a channel, its barriers counted from H₂ in the gas were on average 0.33 eV too low (21%), and its energies to free an H atom 0.48 eV too high (18%). Some of the measured barriers count from H₂ dissolved in the oxide, which could move that first error by 0.1 eV (6%) either way. Those are all in Si, SiGe, SiC or SiO₂, and no other material's, passivant's or step's energy was checked. r²SCAN's anharmonic X–H stretches were on average 2.6% from 12 measured ones, some of them on free surfaces. That failed our check, as it did no better between like cases than predicting no change. Against 10 measured levels of dangling bonds at Si and SiC under SiO₂, HSE06 was 0.58 eV off on average (28% of the gap). That failed our check, as it did no better between like cases than predicting no change. On Si its +1/0 levels were on average 0.31 eV too low (28%), and its 0/−1 levels 0.13 eV too high (12%). On SiC those of a C adatom over a second-layer C, which may not be the measured centre, were 2.01 eV too high (62%). Against 46 measured levels of main-group defects in bulk crystals, placed in the middle of such stacks' channels, HSE06 gave a value for 43, and was 0.13 eV off on average (7% of the gap). That missed our marks, but beat predicting no change between like cases. Against 24 measured levels of transition metals placed likewise, HSE06 was 0.18 eV off on average (13% of the gap). That passed our check. Against 9 measured levels in insulators, which are less surely assigned, HSE06 gave a value for 7, and was 0.54 eV off on average (8% of the insulator's calculated gap), mostly too low. That missed our marks, but beat predicting no change between like cases. Against 36 measured valence offsets at insulators, HSE06 was 0.73 eV off on average (36% of their size), mostly too low. That missed our marks, but beat predicting no change between like cases. HSE06's isotropic hyperfine couplings were a median of 22% from 9 measured ones. That missed our marks, but beat predicting no change between like cases. This stack's HSE06 barrier for holes from amorphous InGaZnO₄ into amorphous SiO₂, as a mean over its interfaces, is 0.81 eV (51%) under one laboratory's measurement. A 4×4 k-mesh moved r²SCAN's formation energies of seven defects by up to 0.03 eV (about 1%) in a stack on Si that is 12 Å wide, and a Si vacancy's by 0.18 eV (about 5%) in one of 11 Å. The search for forms had one round unless the method says two, and it can miss a lower one, above all in a glass. After one round, a harder search put some charge over 0.1 eV lower in r²SCAN in 18 of 70 random defects, by 0.55 eV on average (19% of those formation energies) and up to 1.3. After two, a third round did so in 8 of 50 others, by 0.47 eV on average (23% of those formation energies) and up to 1.0. A state with fewer than two unpaired electrons had our DFT code's light search for lower electronic states, and its standard one lowered none of 180 such states. In 139 defects, VASP's r²SCAN levels on the same structures differed by 0.02 eV on average (0.8% of the first layer's HSE06 gap). In 73 cases drawn at random, a wider search from another seed found a passivated form over 0.1 eV lower in r²SCAN for 21, by up to 3.44 eV (74% of its binding energy). In 69 cases, VASP's r²SCAN binding energy on the same structures differed by 0.03 eV on average (0.5%).", "notes": ["In HSE06's charge +3 the passivant has left the vacancy's neighbours, and bonds only to O81. That charge's energies and levels are those of the open vacancy with the passivant beside it.", "In HSE06's charge +2 the passivant has left the vacancy's neighbours, and bonds only to O81. That charge's energies and levels are those of the open vacancy with the passivant beside it.", "The lone interstitial: In HSE06's charge +1 it brings the new bonds Zn45–O140 and O225–H246.", "Bare: No vacancy was annealed. An ionic glass can close up around an ionised one, so charge +2 may reach lower forms, which would raise its levels. In two bulk cells of amorphous IGZO, anneals gained 0.5 to 0.9 eV, though much of that may have been the glass's own ageing.", "Bare: A level within about 1 eV of an edge of amorphous InGaZnO₄ may be that of a carrier which the glass traps by itself, beside the defect.", "With the passivant: A level within about 1 eV of an edge of amorphous InGaZnO₄ may be that of a carrier which the glass traps by itself, beside the defect.", "With the passivant: In charge +3 it lies 2.1 Å into the amorphous InGaZnO₄ from interface 2, amorphous InGaZnO₄ over amorphous SiO₂.", "With the passivant: In charge +2 it lies 1.9 Å into the amorphous InGaZnO₄ from interface 2, amorphous InGaZnO₄ over amorphous SiO₂."], "conventions": "Edges, levels and orbitals count from each functional's own valence edge of amorphous InGaZnO₄, where that layer comes nearest to the bare defect, though a lone interstitial inside that layer counts from the edge at its own place. A built-in field makes that edge vary with depth, which moves any energy that changes the charge. A binding energy is what it takes to remove the passivant, and a reaction energy is negative where passivation gives energy off. An energy at an edge or at mid-gap has the Fermi level there in amorphous InGaZnO₄, and each defect in its lowest held charge. Atoms keep their numbers in the clean stack, added ones follow those, and z runs across the layers. Each near atom is at its periodic image nearest the defect, so a bond may cross the cell's edge. An IAO charge is an atom's charge in our DFT code's intrinsic atomic orbitals.", "band_edges_eV": {"HSE06": {"amorphous InGaZnO₄": {"valence": 0.0, "conduction": 2.62}, "amorphous SiO₂": {"valence": -1.17, "conduction": 6.3}}, "HISS": {"amorphous InGaZnO₄": {"valence": 0.0, "conduction": 3.55}, "amorphous SiO₂": {"valence": -1.33, "conduction": 7.21}}, "TASK": {"amorphous InGaZnO₄": {"valence": 0.0, "conduction": 2.47}, "amorphous SiO₂": {"valence": -1.39, "conduction": 7.11}}, "r²SCAN": {"amorphous InGaZnO₄": {"valence": 0.0, "conduction": 1.51}, "amorphous SiO₂": {"valence": -1.19, "conduction": 5.18}}}, "binding_energy_eV": {"against a free H atom": {"with both in charge +2": {"HSE06": 2.53, "HISS": 2.5, "r²SCAN": 2.66}, "with both in charge +1": {"HSE06": 3.08, "HISS": 3.26, "r²SCAN": 3.11}, "at the valence edge": {"HSE06": 4.71, "HISS": 5.15, "r²SCAN": 3.97}, "at mid-gap": {"HSE06": 3.4, "HISS": 3.38, "r²SCAN": 3.21}, "at the conduction edge": {"HSE06": 2.66, "HISS": 2.47, "r²SCAN": 2.97}}, "against interstitial H, as found at one place 6.0 Å into the amorphous InGaZnO₄": {"at the valence edge, where HSE06 gives that the charge +1": {"HSE06": -0.8, "r²SCAN": -0.65}, "at mid-gap, where HSE06 gives that the charge +1": {"HSE06": -0.8, "r²SCAN": -0.65}, "at the conduction edge, where HSE06 gives that the charge +1": {"HSE06": -0.23, "r²SCAN": -0.14}}}, "reaction_energy_at_mid-gap_eV": {"exchanging atoms with H₂ molecules": {"HSE06": -1.13, "HISS": -1.11, "r²SCAN": -0.88}}, "effect on the gap of amorphous InGaZnO₄": {"bare, it has a deep level in the gap; with the passivant, it has a deep level in the gap, but in charge +3 the passivant has left the vacancy": ["HSE06", "HISS", "TASK", "r²SCAN"]}, "lowest_held_charges_as_the_Fermi_level_rises_through_that_gap": {"bare": {"HSE06": ["+2", "0"], "HISS": ["+2", "0"], "TASK": ["+2", "+1", "0"], "r²SCAN": ["+2", "+1", "0"]}, "passivated": {"HSE06": ["+3", "+1"], "HISS": ["+3", "+1"], "TASK": ["+3", "+1"], "r²SCAN": ["+3", "+1"]}}, "charge_transition_levels_eV": {"bare": {"+2/+1, which are never the lowest together in HSE06": {"HSE06": 2.29, "HISS": 2.92, "TASK": 1.4, "r²SCAN": 1.28}, "+2/0": {"HSE06": 2.25, "HISS": 2.84, "TASK": 1.45, "r²SCAN": 1.33}, "+1/0, which are never the lowest together in HSE06": {"HSE06": 2.21, "HISS": 2.77, "TASK": 1.5, "r²SCAN": 1.37}}, "passivated": {"+3/+2, which are never the lowest together in HSE06": {"HSE06": 2.18, "HISS": 2.65, "TASK": 1.39, "r²SCAN": 1.31}, "+3/+1": {"HSE06": 1.96, "HISS": 2.41, "TASK": 1.05, "r²SCAN": 1.07}, "+2/+1, which are never the lowest together in HSE06": {"HSE06": 1.75, "HISS": 2.16, "TASK": 0.7, "r²SCAN": 0.84}}}, "agreement_of_the_functionals": {"spread_of_the_binding_energy_at_mid-gap": "0.19 eV, or 6% of HSE06's binding energy", "all_give_the_reaction_with_the_elements_one_sign": true}, "bare_at_mid-gap_in_HSE06": [{"charge": "+2", "net_spin_moment_mu_B": 0, "atoms": [{"atom": "Zn55", "bonds_angstrom": {"O181": 1.887, "O95": 1.989, "O227": 1.998, "O189": 2.236}, "bond_angles_degrees": [79.1, 88.0, 89.2, 117.1, 137.5, 157.5], "iao_charge": 1.5, "iao_charge_in_the_clean_stack": 1.51}, {"atom": "Ga6", "bonds_angstrom": {"O201": 1.895, "O81": 1.949, "O213": 1.957, "O198": 1.959, "O115": 2.049}, "iao_charge": 1.13, "iao_charge_in_the_clean_stack": 1.11}, {"atom": "In38", "bonds_angstrom": {"O125": 1.985, "O68": 2.017, "O98": 2.062, "O189": 2.142}, "bond_angles_degrees": [82.1, 86.4, 88.6, 118.2, 136.0, 150.1], "iao_charge": 1.17, "iao_charge_in_the_clean_stack": 1.16}, {"atom": "In27", "bonds_angstrom": {"O231": 2.08, "O89": 2.132, "O192": 2.169, "O221": 2.196, "O232": 2.238, "O121": 2.276}, "iao_charge": 1.17, "iao_charge_in_the_clean_stack": 1.17}, {"atom": "O225", "bonds_angstrom": {"Zn47": 1.954, "Zn45": 1.986, "In35": 2.126, "Zn51": 2.297}, "bond_angles_degrees": [78.8, 79.6, 87.2, 98.7, 124.5, 131.3], "iao_charge": -1.23, "iao_charge_in_the_clean_stack": -1.12}, {"atom": "Zn51", "bonds_angstrom": {"O106": 1.872, "O187": 1.965, "O122": 1.973, "O225": 2.297}, "bond_angles_degrees": [74.7, 85.5, 86.5, 91.1, 117.6, 144.0], "iao_charge": 1.49, "iao_charge_in_the_clean_stack": 1.51}, {"atom": "O201", "bonds_angstrom": {"Ga6": 1.895, "Ga12": 1.941, "Zn57": 1.992}, "bond_angles_degrees": [96.0, 107.5, 143.8], "iao_charge": -0.97, "iao_charge_in_the_clean_stack": -1.05}, {"atom": "Zn59", "bonds_angstrom": {"O222": 1.971, "O119": 1.988, "O90": 1.993, "O117": 2.029}, "bond_angles_degrees": [84.6, 89.8, 91.7, 109.7, 128.3, 156.5], "iao_charge": 1.55, "iao_charge_in_the_clean_stack": 1.54}], "distances_across_the_defect_angstrom": {"Zn55–In38": 3.4, "Ga6–In38": 4.24, "Zn55–Ga6": 4.28}, "new_bonds_angstrom": {"Ga6–O213": 1.96, "Zn45–O140": 2.13, "Zn51–O225": 2.3, "Zn55–O189": 2.24}, "broken_bonds_angstrom": {"In27–O225": 3.31, "Zn51–O201": 3.36, "Zn59–O95": 2.94, "Zn60–O98": 2.52}, "largest_move_of_a_host_atom_angstrom": {"within 5 Å": 0.88, "beyond": 0.61}, "included_correction_for_periodic_images_eV": 0.28}], "passivated_in_HSE06": [{"charge": "+3", "net_spin_moment_mu_B": 0, "atoms": [{"atom": "H246", "bonds_angstrom": {"O81": 0.997}, "iao_charge": 0.38}, {"atom": "Ga7", "bonds_angstrom": {"O214": 1.832, "O208": 1.834, "O69": 1.878, "O189": 1.939}, "bond_angles_degrees": [95.4, 103.8, 104.7, 107.5, 115.6, 127.4], "iao_charge": 1.1, "iao_charge_in_the_clean_stack": 1.09}, {"atom": "O68", "bonds_angstrom": {"Zn60": 1.921, "In38": 2.012, "In40": 2.073}, "bond_angles_degrees": [94.9, 123.5, 131.7], "iao_charge": -0.96, "iao_charge_in_the_clean_stack": -0.93}, {"atom": "In23", "bonds_angstrom": {"O75": 2.027, "O92": 2.039, "O98": 2.135, "O88": 2.138}, "bond_angles_degrees": [101.2, 107.1, 109.2, 110.0, 111.2, 117.9], "iao_charge": 1.21, "iao_charge_in_the_clean_stack": 1.25}, {"atom": "O81", "bonds_angstrom": {"H246": 0.997, "Si156": 1.73, "Ga6": 2.03}, "bond_angles_degrees": [109.2, 109.6, 127.2], "iao_charge": -0.75, "iao_charge_in_the_clean_stack": -0.86}, {"atom": "In27", "bonds_angstrom": {"O231": 2.076, "O89": 2.14, "O192": 2.175, "O221": 2.239, "O232": 2.249, "O121": 2.267}, "iao_charge": 1.18, "iao_charge_in_the_clean_stack": 1.17}, {"atom": "O225", "bonds_angstrom": {"Zn45": 1.943, "Zn47": 2.003, "In35": 2.158, "Zn51": 2.269}, "bond_angles_degrees": [78.5, 79.0, 89.5, 99.5, 120.4, 135.3], "iao_charge": -1.23, "iao_charge_in_the_clean_stack": -1.12}, {"atom": "Zn45", "bonds_angstrom": {"O225": 1.943, "O237": 1.969, "O62": 2.071, "O140": 2.103}, "bond_angles_degrees": [84.1, 96.0, 109.7, 113.4, 119.8, 125.9], "iao_charge": 1.5, "iao_charge_in_the_clean_stack": 1.5}], "new_bonds_angstrom": {"Ga6–O213": 1.92, "In23–O88": 2.14, "In40–O224": 2.33, "Zn45–O140": 2.1, "Zn51–O225": 2.27, "Zn54–O108": 2.14, "Zn55–O189": 2.12, "O81–H246": 1.0}, "broken_bonds_angstrom": {"Ga7–O68": 2.78, "In23–O81": 3.34, "In27–O225": 3.26, "Zn45–O106": 2.42, "Zn50–O114": 2.8, "Zn51–O201": 3.3, "Zn54–O224": 2.87, "Zn59–O90": 2.58, "Zn60–O98": 3.24}, "largest_move_of_a_host_atom_angstrom": {"within 5 Å": 1.19, "beyond": 0.53}, "included_correction_for_periodic_images_eV": 0.62, "near_atoms_angstrom": {"Zn55": [1.14, -1.57, 0.99], "In38": [-0.92, 1.04, 1.69], "H246": [-0.95, 1.76, -1.27], "O98": [-2.01, 1.4, -0.05], "O201": [2.38, 0.98, -0.31], "O189": [0.55, -0.28, 2.56], "O75": [-1.2, -1.09, -2.15], "O95": [1.3, -2.31, -0.96], "O81": [-0.46, 1.8, -2.14], "In23": [-2.72, -0.37, -1.01], "Ga6": [1.54, 1.84, -1.77], "Zn42": [0.73, -1.24, -2.65], "O227": [-0.4, -2.77, 1.23], "O68": [-2.32, -0.3, 2.23], "O115": [1.14, 3.2, -0.32], "O125": [0.2, 2.56, 2.32], "O181": [2.86, -1.12, 1.69], "In40": [-2.34, -2.37, 2.18], "O88": [-3.63, -1.7, 0.39], "Ga7": [-0.4, -0.7, 4.2], "Zn47": [-3.06, 3.02, 0.44], "O140": [3.21, 1.77, 2.3], "Si156": [-1.33, 2.79, -3.26], "Zn60": [-4.19, -0.11, 1.82], "O69": [-1.05, -2.43, 3.9], "O92": [-4.32, 0.1, -2.19], "O214": [-1.36, 0.78, 4.68], "O232": [-2.0, 4.52, 0.99], "O231": [-2.31, 3.05, 3.73], "O208": [0.91, -1.21, 5.38], "O89": [-3.25, -4.26, 2.11], "O62": [-4.5, 0.72, 3.68], "Zn51": [5.45, 2.2, -0.25], "O225": [-4.69, 3.24, 1.58], "Zn45": [5.25, 2.06, 2.71], "O192": [-0.35, -5.46, 3.04], "In27": [-2.46, 5.03, 3.13], "O237": [4.59, 2.94, 4.34], "In35": [5.38, 4.9, 0.56], "O221": [-2.04, -5.01, 5.11], "O121": [-4.39, 5.45, 4.25]}}, {"charge": "+2", "net_spin_moment_mu_B": 1, "atoms": [{"atom": "H246", "bonds_angstrom": {"O81": 0.966}, "iao_charge": 0.4}, {"atom": "In38", "bonds_angstrom": {"O125": 2.046, "O98": 2.168, "O189": 2.18, "O68": 2.191}, "bond_angles_degrees": [71.9, 76.2, 88.8, 104.3, 111.0, 148.1], "iao_charge": 0.83, "iao_charge_in_the_clean_stack": 1.16}, {"atom": "Ga6", "bonds_angstrom": {"O201": 1.795, "O115": 1.843, "O198": 1.881, "O213": 1.905}, "bond_angles_degrees": [97.6, 99.3, 107.6, 110.3, 115.3, 127.6], "iao_charge": 1.1, "iao_charge_in_the_clean_stack": 1.11}, {"atom": "O81", "bonds_angstrom": {"H246": 0.966, "Si156": 1.669, "In23": 2.421}, "bond_angles_degrees": [112.0, 113.1, 130.4], "iao_charge": -0.8, "iao_charge_in_the_clean_stack": -0.86}, {"atom": "Ga12", "bonds_angstrom": {"O140": 1.792, "O122": 1.84, "O115": 1.86, "O111": 1.944}, "bond_angles_degrees": [94.9, 97.1, 102.5, 116.4, 120.0, 123.1], "iao_charge": 1.04, "iao_charge_in_the_clean_stack": 1.01}, {"atom": "O201", "bonds_angstrom": {"Ga6": 1.795, "Zn51": 1.919, "Zn57": 1.945}, "bond_angles_degrees": [90.4, 130.3, 130.6], "iao_charge": -1.12, "iao_charge_in_the_clean_stack": -1.05}, {"atom": "In29", "bonds_angstrom": {"O222": 2.065, "O218": 2.065, "O122": 2.124, "O213": 2.157, "O119": 2.189}, "iao_charge": 1.27, "iao_charge_in_the_clean_stack": 1.27}, {"atom": "O115", "bonds_angstrom": {"Ga6": 1.843, "Ga12": 1.86}, "bond_angles_degrees": [102.8], "iao_charge": -0.81, "iao_charge_in_the_clean_stack": -0.79}], "new_bonds_angstrom": {"Ga6–O213": 1.9, "In23–O88": 2.38, "Zn46–O73": 2.23, "Zn51–O92": 2.19, "O81–H246": 0.97}, "broken_bonds_angstrom": {"Ga6–O81": 3.6, "Ga12–O201": 3.07, "In29–O115": 3.09, "In33–O115": 3.2, "Zn51–O122": 2.78}, "largest_move_of_a_host_atom_angstrom": {"within 5 Å": 1.11, "beyond": 0.37}, "hirshfeld_spins": {"In38": 0.34, "Zn55": 0.11, "O189": 0.07, "O98": 0.07}, "hyperfine_couplings_MHz": [{"atom": "In38", "isotope": "In-115", "isotropic": 4035.3, "principal_values": [3946.0, 3953.8, 4206.1]}, {"atom": "In23", "isotope": "In-115", "isotropic": 229.9, "principal_values": [223.7, 225.3, 240.6]}, {"atom": "O98", "isotope": "O-17", "isotropic": -83.8, "principal_values": [-106.3, -73.0, -72.2]}, {"atom": "O189", "isotope": "O-17", "isotropic": -75.0, "principal_values": [-99.4, -63.0, -62.7]}], "localised_orbitals": [{"eV": 1.26, "spin": "up", "filling": 1.0, "share_on_the_near_atoms": 0.57, "largest_shares": {"In38": 0.3, "Zn55": 0.11, "O189": 0.07, "O98": 0.07}}], "included_correction_for_periodic_images_eV": 0.35}, {"charge": "+1", "net_spin_moment_mu_B": 0, "atoms": [{"atom": "H246", "bonds_angstrom": {"Zn55": 1.789, "In38": 1.837}, "bond_angles_degrees": [107.4], "iao_charge": -0.3}, {"atom": "In27", "bonds_angstrom": {"O231": 2.067, "O89": 2.128, "O192": 2.174, "O221": 2.2, "O232": 2.233, "O121": 2.272}, "iao_charge": 1.16, "iao_charge_in_the_clean_stack": 1.17}, {"atom": "O225", "bonds_angstrom": {"Zn47": 1.96, "Zn45": 1.999, "In35": 2.133, "Zn51": 2.267}, "bond_angles_degrees": [79.4, 79.7, 85.7, 99.3, 126.9, 127.8], "iao_charge": -1.23, "iao_charge_in_the_clean_stack": -1.12}, {"atom": "Zn51", "bonds_angstrom": {"O106": 1.877, "O187": 1.957, "O122": 1.984, "O225": 2.267}, "bond_angles_degrees": [75.4, 85.5, 86.5, 90.8, 119.5, 143.2], "iao_charge": 1.49, "iao_charge_in_the_clean_stack": 1.51}, {"atom": "O201", "bonds_angstrom": {"Ga6": 1.894, "Ga12": 1.92, "Zn57": 1.966}, "bond_angles_degrees": [96.9, 109.2, 150.7], "iao_charge": -0.99, "iao_charge_in_the_clean_stack": -1.05}], "new_bonds_angstrom": {"Ga6–O213": 1.96, "In38–H246": 1.84, "Zn51–O225": 2.27, "Zn55–H246": 1.79}, "broken_bonds_angstrom": {"In27–O225": 3.29, "Zn51–O201": 3.18}, "largest_move_of_a_host_atom_angstrom": {"within 5 Å": 0.67, "beyond": 0.58}, "included_correction_for_periodic_images_eV": 0.09}], "hydrogen's_vibrations_in_r²SCAN": {"charge": "+3", "stretches_with_only_that_bond's_atoms_moving_per_cm": [{"bond": "O81–H246", "length_angstrom": 1.004, "with_H": {"harmonic": 2951, "anharmonic_fundamental": 2507}, "with_D": {"harmonic": 2149, "anharmonic_fundamental": 1922}}], "harmonic_modes_of_its_H_with_all_other_atoms_held_per_cm": [863, 1284, 2864], "their_zero_point_energy_eV": {"H": 0.311, "D": 0.22}}, "higher_forms_with_the_passivant": {"charge +3": {"HSE06": [{"eV_higher": 0.08, "net_spin_moment_mu_B": 0, "new_bonds_angstrom": {"Ga6–O213": 1.96, "In23–O185": 2.39, "Zn45–O140": 2.12, "Zn51–O225": 2.24, "Zn55–O189": 2.16, "O75–H246": 0.98}, "broken_bonds_angstrom": {"In27–O225": 3.38, "Zn42–O75": 2.34, "Zn50–O114": 2.53, "Zn51–O201": 3.33, "Zn59–O95": 3.25, "Zn60–O98": 2.54}}, {"eV_higher": 0.13, "net_spin_moment_mu_B": 0, "new_bonds_angstrom": {"Ga6–O213": 1.96, "In40–O224": 2.4, "Zn45–O140": 2.14, "Zn51–O225": 2.27, "Zn55–O189": 2.04, "O95–H246": 0.99}, "broken_bonds_angstrom": {"Ga7–O68": 2.8, "In27–O225": 3.36, "Zn42–O95": 3.14, "Zn45–O106": 2.47, "Zn50–O114": 2.62, "Zn51–O201": 3.25, "Zn59–O95": 3.63, "Zn60–O62": 2.86}}], "r²SCAN": [{"eV_higher": 0.14, "net_spin_moment_mu_B": 0, "new_bonds_angstrom": {"Ga6–O213": 1.97, "In23–O185": 2.43, "Zn45–O140": 2.1, "Zn51–O225": 2.29, "Zn55–O189": 2.13, "O75–H246": 0.98}, "broken_bonds_angstrom": {"Ga7–O68": 2.5, "In27–O225": 3.33, "Zn42–O75": 2.33, "Zn50–O114": 2.52, "Zn51–O201": 3.35, "Zn59–O95": 3.17, "Zn60–O98": 2.43}}, {"eV_higher": 0.18, "net_spin_moment_mu_B": 0, "new_bonds_angstrom": {"Ga6–O213": 1.9, "In23–O88": 2.3, "In38–O115": 2.39, "Zn46–O73": 2.18, "Zn51–O92": 2.14, "Zn55–O189": 2.21, "O81–H246": 0.97}, "broken_bonds_angstrom": {"Ga6–O81": 3.36, "Ga20–O242": 2.65, "In29–O115": 3.39, "In33–O115": 3.14, "Zn50–O114": 2.66, "Zn51–O122": 2.68}}, {"eV_higher": 0.23, "net_spin_moment_mu_B": 0, "new_bonds_angstrom": {"Ga6–O213": 1.97, "In40–O224": 2.4, "Zn55–O189": 2.03, "O95–H246": 0.99}, "broken_bonds_angstrom": {"Ga7–O68": 2.76, "In27–O225": 3.27, "Zn42–O95": 3.12, "Zn45–O106": 2.39, "Zn50–O114": 2.62, "Zn51–O201": 3.25, "Zn59–O95": 3.61, "Zn60–O62": 2.74}}, {"eV_higher": 0.49, "net_spin_moment_mu_B": 0, "new_bonds_angstrom": {"Ga6–O213": 1.95, "In23–O68": 2.31, "In38–O214": 2.31, "Zn45–O140": 2.09, "O98–H246": 0.98}, "broken_bonds_angstrom": {"Ga7–O68": 3.6, "In27–O225": 3.17, "Zn51–O201": 3.45, "Zn60–O98": 3.6}}]}, "charge +2": {"HSE06": [{"eV_higher": 0.03, "net_spin_moment_mu_B": 1, "new_bonds_angstrom": {"Ga6–O213": 1.97, "Zn45–O140": 2.15, "Zn51–O225": 2.23, "Zn55–O189": 2.08, "O95–H246": 0.98}, "broken_bonds_angstrom": {"In27–O225": 3.31, "Zn42–O95": 3.11, "Zn51–O201": 3.27, "Zn59–O95": 3.48}}], "r²SCAN": [{"eV_higher": 0.09, "net_spin_moment_mu_B": 1, "new_bonds_angstrom": {"Ga6–O213": 1.98, "In40–O224": 2.5, "Zn51–O225": 2.27, "Zn55–O189": 2.07, "O95–H246": 0.99}, "broken_bonds_angstrom": {"In27–O225": 3.28, "Zn42–O95": 3.09, "Zn51–O201": 3.29, "Zn59–O95": 3.48}}]}, "charge +1": {"HSE06": [{"eV_higher": 0.09, "net_spin_moment_mu_B": 0, "new_bonds_angstrom": {"Ga6–O213": 1.94, "In38–H246": 1.86, "Zn55–H246": 1.79}}], "r²SCAN": [{"eV_higher": 0.07, "net_spin_moment_mu_B": 0, "new_bonds_angstrom": {"Ga6–O213": 1.95, "In38–H246": 1.87, "Zn55–H246": 1.77}}, {"eV_higher": 0.15, "net_spin_moment_mu_B": 0, "new_bonds_angstrom": {"Ga6–O213": 1.99, "Zn51–O225": 2.23, "O75–H246": 1.0}, "broken_bonds_angstrom": {"In27–O225": 3.31, "Zn51–O201": 3.34}}, {"eV_higher": 0.23, "net_spin_moment_mu_B": 0, "new_bonds_angstrom": {"Ga6–O213": 1.89, "In23–O88": 2.38, "O81–H246": 0.97}, "broken_bonds_angstrom": {"Ga6–O81": 3.17, "In33–O115": 2.7}}, {"eV_higher": 0.33, "net_spin_moment_mu_B": 0, "new_bonds_angstrom": {"Ga6–O213": 1.98, "Zn51–O225": 2.25, "Zn55–O189": 2.11, "O95–H246": 0.99}, "broken_bonds_angstrom": {"In27–O225": 3.28, "Zn42–O95": 3.12, "Zn51–O201": 3.3, "Zn59–O95": 3.34}}, {"eV_higher": 0.4, "net_spin_moment_mu_B": 0, "new_bonds_angstrom": {"Ga6–O213": 1.93, "Zn51–O225": 2.27, "O201–H246": 0.99}, "broken_bonds_angstrom": {"In27–O225": 3.25, "Zn51–O201": 3.24}}, {"eV_higher": 0.93, "net_spin_moment_mu_B": 0, "new_bonds_angstrom": {"Ga6–O213": 1.94, "Zn51–O225": 2.24, "O198–H246": 1.01}, "broken_bonds_angstrom": {"Ga6–O198": 2.72, "In27–O225": 3.29, "Zn51–O201": 3.33}}]}}, "charges_tried_and_not_held_with_the_passivant": {"HSE06": {"0": "an electron lay in the stack's own empty states, wholly or in part"}, "r²SCAN": {"0": "an electron lay in the stack's own empty states, wholly or in part"}}, "run_times": ["r²SCAN relaxation in our DFT code, 84 runs (244 to 246 atoms): 71 to 1,155 s each on 16 vCPUs (AMD EPYC, Intel Xeon).", "search of the defect's forms with the learned potential PET-MAD, 6 runs (244 to 246 atoms): 206 to 599 s each on 16 vCPUs (AMD EPYC, Intel Xeon).", "r²SCAN single point with a search for lower states in our DFT code, 12 runs (244 to 246 atoms): 120 to 1,161 s each on 16 vCPUs (AMD EPYC, Intel Xeon).", "r²SCAN rough single points on the proposed forms in our DFT code, 15 runs (244 to 246 atoms): 38 to 253 s each on 16 vCPUs (AMD EPYC, AMD EPYC 9755, AMD EPYC 9R45).", "relaxations with a learned potential, and not DFT, 18 runs (244 to 246 atoms): 7 to 20 s each on one shared H100.", "HSE06 relaxation in our DFT code, 6 runs (245 to 246 atoms): 16 to 69 s each on one H200.", "HSE06 single point with a search for lower states in our DFT code, 2 runs (245 to 246 atoms): 36 to 39 s each on one H200.", "HSE06 relaxation in our DFT code, 10 runs (244 to 245 atoms): 323 to 1,614 s each on 16 vCPUs (AMD EPYC, Intel Xeon, Intel Xeon 6975P-C).", "HSE06 single point with a search for lower states in our DFT code, 6 runs (244 to 245 atoms): 535 to 3,395 s each on 32 vCPUs (AMD EPYC, Intel Xeon).", "HSE06 relaxation in our DFT code, 4 runs (245 to 246 atoms): 19 to 61 s each on one H100.", "HSE06 single point with a search for lower states in our DFT code, 3 runs (245 to 246 atoms): 37 to 58 s each on one H100.", "r²SCAN single point with a search for lower states in our DFT code (245 atoms): 13 s on one H100.", "HISS single point with a search for lower states in our DFT code, 4 runs (244 to 245 atoms): 51 to 93 s each on one H200.", "TASK single point with a search for lower states in our DFT code, 6 runs (244 to 245 atoms): 119 to 348 s each on 16 vCPUs (AMD EPYC, Intel Xeon).", "HISS single point with a search for lower states in our DFT code, 2 runs (245 atoms): 856 to 1,343 s each on 32 vCPUs (Intel Xeon).", "HISS single point with a search for lower states in our DFT code (245 atoms): 71 s on one H100.", "TASK single point with a search for lower states in our DFT code (245 atoms): 20 s on one H100.", "r²SCAN displacements of hydrogen in our DFT code (245 atoms): 611 s on 16 vCPUs (Intel Xeon)."]}